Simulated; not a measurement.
{"formula": "CuRh(SO4)2", "space_group": "C2/m", "property": "surface energy and work function", "of": {"face": "(1 1 0)", "termination": "O, with S at 1.50 Å and 3 O at 1.97 Å beneath it as cut"}, "method": {"name": "r²SCAN on a slab", "program": "dft", "known_error": "In our r²SCAN tests on four faces of Fe and Ni, work functions were 0.25 to 1.0 eV too low, and Fe's mean surface energy matched measurement; other magnets' are untested."}, "notes": ["The slab was started in the crystal's magnetic order, and no other was tried at the face.", "The surface stress is rough: in our test on one face of a metal, it went from 0.8 to 1.9 N/m with the mesh and the thickness.", "The cut isn't flat, but goes round some atoms.", "The cut breaks 6.3 Cu–O (2.31 Å) and 6.3 Rh–O (2.11 Å) bonds per nm², for the two new faces together.", "The slab is bare and stoichiometric. A learned potential (PET-OMat) chose its cut and starting positions, from which r²SCAN relaxed it, with its middle held. A reconstruction may have been missed, and no other thickness was tried.", "The remaining notes are on the crystal's structure and ground state.", "r²SCAN binds monovalent Cu in oxides too weakly against divalent Cu and the metal, by about 0.1 eV for each Cu atom in our test against measurement. So it makes Cu₂O unstable against CuO and Cu, though the real one is stable.", "Without a U, r²SCAN can turn an insulating oxide or halide with moments into a metal.", "r²SCAN can give a metal moments that are too large, or that the real one lacks, and can choose the wrong order."], "values": {"surface_energy_J_per_m2": 0.57, "work_function_eV": 7.79, "tensile_surface_stress_averaged_over_directions_N_per_m": 1.5, "outer_atoms_move_out_from_slab_middle_A": {"O": -0.05}}, "structure": {"cell": {"a": 7.917, "b": 5.244, "c": 6.67, "beta": 92.64}, "sites": [["Cu", "2a", 0, 0, 0], ["Rh", "2c", 0, 0, 0.5], ["S", "4i", 0.3461, 0, 0.2664], ["O", "4i", 0.241, 0, 0.0817], ["O", "4i", 0.2524, 0, 0.4526], ["O", "8j", 0.0417, 0.268, 0.7323]], "relaxed_in": "r²SCAN", "starting_structure": "a calculated one, made by putting other elements into a structure from the Materials Project or the Crystallography Open Database and relaxing it with the learned potential PET-OMat", "slab": {"atoms": 36, "thickness_A": 13.1, "surface_cell": {"a": 4.75, "b": 6.67, "gamma": 92.2}}}, "ground_state": {"method": "r²SCAN", "program": "dft", "energy_above_hull_meV_per_atom": 40, "magnetic_order": "ferrimagnetic", "kind_of_order_is_decided_in_this_method": false}, "run_times": {"this_property": ["The learned potential PET-OMat, first guess at the structure, which DFT may not use (12 atoms): 12 s on 4 vCPUs (Intel Xeon).", "The learned potential PET-OMat, screening and relaxations of candidate slabs, 4 runs: from 1.9 min (at most 96 atoms, 1 face) to 8.4 min (at most 96 atoms, 12 faces) on 16 vCPUs, summing to 18 min.", "r²SCAN relaxation in a fixed cell, 4 runs (spin-polarised, cell with vacuum): from 1.9 min (48 atoms, 28 k-points, 7 steps) to 13 min (48 atoms, 40 k-points, 14 steps) on 16 vCPUs, summing to 27 min.", "r²SCAN single point, 5 runs (spin-polarised): from 82 s (12 atoms, 1,620 k-points) to 5.6 min (48 atoms, 84 k-points, cell with vacuum) on 16 vCPUs, summing to 14 min.", "r²SCAN single point (12 atoms, 1,650 k-points, spin-polarised): 5.4 min on 4 vCPUs (Intel Xeon).", "r²SCAN single point with band energies (48 atoms, 84 k-points, bands at 29 k-points, spin-polarised, cell with vacuum): 6.4 min on 16 vCPUs (Intel Xeon).", "Together these used 18 vCPU-hours.", "These runs were for 3 cuts of its faces together."]}}